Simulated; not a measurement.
{"formula": "Ag7Ga3", "space_group": "C2/m", "property": "Bader charges", "method": {"name": "r²SCAN, with Bader's analysis of the density", "program": "our DFT code", "known_error": "In our tests on over 100 crystals, our DFT code's and VASP's mean charges of an element differed by 0.01 e in the median, and by about 0.3 e at most, in perchlorates, where our DFT code's match a calculation with all the electrons."}, "notes": ["A Bader charge is not an oxidation state: in a salt it's usually smaller, and in an alloy it also counts how the atoms share the space.", "Our own script averages the atoms' charges, and gives any maximum of the density on a bond between two like atoms of a non-metal or metalloid to those atoms.", "Electrons between the atoms, as in an electride, count as an atom's unless the density has a maximum there."], "structure": {"cell": {"a": 14.629, "b": 4.119, "c": 5.74, "beta": 102.33}, "sites": [["Ag", "2a", 0, 0, 0], ["Ag", "4i", 0.2029, 0, 0.6094], ["Ag", "4i", 0.3931, 0, 0.1823], ["Ag", "4i", 0.4061, 0, 0.6882], ["Ga", "2c", 0, 0, 0.5], ["Ga", "4i", 0.1984, 0, 0.1116]], "relaxed_in": "r²SCAN", "starting_structure": "a calculated one from the Alexandria database"}, "values": {"mean_charges_e": {"Ag": -0.1, "Ga": 0.24}, "mean_basin_volumes_Å3": {"Ag": 17.5, "Ga": 15.6}}, "ground_state": {"method": "r²SCAN", "program": "our DFT code", "energy_above_hull_meV_per_atom": 40, "magnetic_order": "none"}, "run_times": {"this_property": ["Our DFT code, r²SCAN single point with Bader charges (10 atoms, 576 k-points): 26 s on 16 vCPUs (AMD EPYC)."]}}